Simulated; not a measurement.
{"formula": "LuInO3", "space_group": "P6_3cm", "property": "Raman spectrum", "method": {"name": "harmonic modes at Γ, from force constants, Born charges and Raman tensors by perturbation theory in r²SCAN, with Placzek's formula for a powder's areas at 532 nm and 300 K, off resonance", "program": "The DFT code, with our own scripts for the modes, their symmetries and their areas", "known_error": "In our tests on 40 insulators, half of 110 measured Raman lines were met within 1.4%, and nine in ten within 7%; the line of largest area was the one that is measured strongest in 8 of 10 crystals (whose spectra we took from memory), and no efficiency was set against a measured one."}, "notes": ["Strongest means of largest area. Widths aren't calculated, and a narrow line may stand taller.", "Only a few kinds of bond are examined in naming a mode's motion, so it may also stretch others.", "Polar modes are given at their transverse frequencies, with only the Raman area that is scattered within about 15 cm⁻¹ of those. Their longitudinal and oblique waves scatter at other frequencies, and are left out of the lines, the total and the shares.", "Stability away from Γ wasn't calculated.", "The remaining notes are on the crystal's structure and ground state.", "The gap of an oxide of Zn, Cd, In or tetravalent Sn in r²SCAN is often half the real one."], "caution": "Some of these results are doubtful; see the notes after them.", "values": {"lines_allowed_by_symmetry": 38, "strongest_line_cm-1": 613, "strongest_line_percent_of_area": 49, "strongest_line_efficiency_1e-9_per_cm_per_sr": 260, "total_efficiency_1e-9_per_cm_per_sr": 520, "lines": [{"frequency_cm-1": 60, "symmetry": "E2", "area_percent_of_strongest": "<1", "kinetic_energy_and_motion": "Lu 83%"}, {"frequency_cm-1": 81, "symmetry": "E2", "area_percent_of_strongest": 8, "kinetic_energy_and_motion": "In 82%"}, {"frequency_cm-1": 95, "symmetry": "E1", "area_percent_of_strongest": "<1", "kinetic_energy_and_motion": "In 56%, Lu 39%"}, {"frequency_cm-1": 119, "symmetry": "A1", "area_percent_of_strongest": 3, "kinetic_energy_and_motion": "Lu 98%"}, {"frequency_cm-1": 125, "symmetry": "E2", "area_percent_of_strongest": "<1", "kinetic_energy_and_motion": "Lu 62%, In 34%"}, {"frequency_cm-1": 129, "symmetry": "E1", "area_percent_of_strongest": "<1", "kinetic_energy_and_motion": "Lu 62%, In 34%"}, {"frequency_cm-1": 139, "symmetry": "E1", "area_percent_of_strongest": "<1", "kinetic_energy_and_motion": "Lu 49%, In 45%"}, {"frequency_cm-1": 140, "symmetry": "E2", "area_percent_of_strongest": "<1", "kinetic_energy_and_motion": "In 51%, Lu 42%"}, {"frequency_cm-1": 154, "symmetry": "E1", "area_percent_of_strongest": "<1", "kinetic_energy_and_motion": "Lu 50%, In 44%"}, {"frequency_cm-1": 158, "symmetry": "E2", "area_percent_of_strongest": "<1", "kinetic_energy_and_motion": "Lu 61%, In 35%"}, {"frequency_cm-1": 187, "symmetry": "E2", "area_percent_of_strongest": "<1", "kinetic_energy_and_motion": "In 58%, Lu 33%"}, {"frequency_cm-1": 190, "symmetry": "E1", "area_percent_of_strongest": "<1", "kinetic_energy_and_motion": "In 53%, Lu 39%"}, {"frequency_cm-1": 199, "symmetry": "A1", "area_percent_of_strongest": 5, "kinetic_energy_and_motion": "Lu 38%, O 32%, In 29%"}, {"frequency_cm-1": 211, "symmetry": "A1", "area_percent_of_strongest": 1, "kinetic_energy_and_motion": "In 89%"}, {"frequency_cm-1": 238, "symmetry": "A1", "area_percent_of_strongest": 15, "kinetic_energy_and_motion": "O 82%; stretches Lu–O"}, {"frequency_cm-1": 261, "symmetry": "E2", "area_percent_of_strongest": "<1", "kinetic_energy_and_motion": "O 91%; stretches Lu–O"}, {"frequency_cm-1": 263, "symmetry": "E1", "area_percent_of_strongest": 5, "kinetic_energy_and_motion": "O 87%; stretches Lu–O"}, {"frequency_cm-1": 320, "symmetry": "E1", "area_percent_of_strongest": 10, "kinetic_energy_and_motion": "O 95%; stretches Lu–O"}, {"frequency_cm-1": 328, "symmetry": "E2", "area_percent_of_strongest": "<1", "kinetic_energy_and_motion": "O 96%; stretches Lu–O"}, {"frequency_cm-1": 335, "symmetry": "A1", "area_percent_of_strongest": 2, "kinetic_energy_and_motion": "O 68%, In 30%"}, {"frequency_cm-1": 363, "symmetry": "E2", "area_percent_of_strongest": "<1", "kinetic_energy_and_motion": "O 94%; stretches Lu–O"}, {"frequency_cm-1": 368, "symmetry": "E1", "area_percent_of_strongest": 13, "kinetic_energy_and_motion": "O 98%; stretches Lu–O"}, {"frequency_cm-1": 382, "symmetry": "E2", "area_percent_of_strongest": 4, "kinetic_energy_and_motion": "O 98%; stretches Lu–O"}, {"frequency_cm-1": 384, "symmetry": "E1", "area_percent_of_strongest": 18, "kinetic_energy_and_motion": "O 98%; stretches Lu–O"}, {"frequency_cm-1": 388, "symmetry": "A1", "area_percent_of_strongest": 7, "kinetic_energy_and_motion": "O 97%; stretches Lu–O"}, {"frequency_cm-1": 438, "symmetry": "E2", "area_percent_of_strongest": "<1", "kinetic_energy_and_motion": "O 99%; stretches In–O"}, {"frequency_cm-1": 440, "symmetry": "A1", "area_percent_of_strongest": "<1", "kinetic_energy_and_motion": "O 97%; stretches Lu–O"}, {"frequency_cm-1": 442, "symmetry": "E1", "area_percent_of_strongest": 4, "kinetic_energy_and_motion": "O 99%; stretches In–O"}, {"frequency_cm-1": 500, "symmetry": "E1", "area_percent_of_strongest": "<1", "kinetic_energy_and_motion": "O 92%; stretches In–O"}, {"frequency_cm-1": 504, "symmetry": "E2", "area_percent_of_strongest": "<1", "kinetic_energy_and_motion": "O 93%; stretches In–O"}, {"frequency_cm-1": 539, "symmetry": "E2", "area_percent_of_strongest": "<1", "kinetic_energy_and_motion": "O 94%; stretches In–O"}, {"frequency_cm-1": 541, "symmetry": "E1", "area_percent_of_strongest": "<1", "kinetic_energy_and_motion": "O 95%; stretches In–O"}, {"frequency_cm-1": 559, "symmetry": "A1", "area_percent_of_strongest": "<1", "kinetic_energy_and_motion": "O 97%; stretches Lu–O and In–O"}, {"frequency_cm-1": 566, "symmetry": "E1", "area_percent_of_strongest": "<1", "kinetic_energy_and_motion": "O 93%; stretches In–O"}, {"frequency_cm-1": 568, "symmetry": "E2", "area_percent_of_strongest": "<1", "kinetic_energy_and_motion": "O 94%; stretches In–O"}, {"frequency_cm-1": 612, "symmetry": "E2", "area_percent_of_strongest": "<1", "kinetic_energy_and_motion": "O 100%; stretches In–O"}, {"frequency_cm-1": 613, "symmetry": "A1", "area_percent_of_strongest": 100, "kinetic_energy_and_motion": "O 100%; stretches In–O and Lu–O"}, {"frequency_cm-1": 614, "symmetry": "E1", "area_percent_of_strongest": "<1", "kinetic_energy_and_motion": "O 100%; stretches In–O"}], "optical_modes_by_where_symmetry_allows_them": {"Raman": "15E2", "Raman and infrared": "9A1 + 14E1", "neither Raman nor infrared": "5A2 + 5B1 + 10B2"}, "mean_electronic_permittivity": 4.17}, "structure": {"cell": {"a": 6.202, "c": 12.189}, "sites": [["Lu", "2a", 0, 0, 0], ["Lu", "4b", "1/3", "2/3", 0.0359], ["In", "6c", 0.3333, 0, 0.2699], ["O", "2a", 0, 0, 0.3065], ["O", "4b", "1/3", "2/3", 0.2372], ["O", "6c", 0.3027, 0, 0.0972], ["O", "6c", 0.367, 0, 0.4402]], "relaxed_in": "r²SCAN", "starting_structure": "a calculated one from the Alexandria database"}, "ground_state": {"method": "r²SCAN", "program": "dft", "energy_above_hull_meV_per_atom": 33, "magnetic_order": "none"}, "notes_on_the_results": {"notes": ["In the vibration at 613 cm⁻¹, with the largest move of an atom taken as 0.1 Å, the first-order changes of length include 0.00 to +0.10 Å for In–O (2.09 to 2.11 Å long, and changing most at 2.09) and −0.06 to −0.01 Å for Lu–O (2.22 to 2.45 Å long, and changing most at 2.22).", "For the three strongest lines, the sites with at least 15% of the kinetic energy are: O4 (56%) and O3 (44%) in the A1 line at 613 cm⁻¹; O3 (70%) and O4 (25%) in the E1 line at 384 cm⁻¹; O4 (42%), O1 (21%) and O3 (16%) in the A1 line at 238 cm⁻¹. An element's sites are numbered in the structure's order.", "With a least direct gap of only 2.36 eV in r²SCAN, the Raman strengths are rough, and in our test a gap of 1.2 eV gave ZnO the wrong strongest line. They grow fast as a gap narrows, so any error in the gap shows in them, and a laser of 2.33 eV that is near the real gap, or above it, gives other strengths, by resonance.", "The remaining notes are on the crystal's structure and ground state.", "Learned potentials relaxed some other structures of this formula and put them higher, and DFT didn't calculate them, so one may still be lower."]}, "run_times": {"this_property": ["r²SCAN DFPT Γ-point phonons, permittivity and Born charges with their ground state (30 atoms, 75 k-points, further k-points of its own for the field's response): 3.0 min on 16 vCPUs (AMD EPYC).", "r²SCAN DFPT Raman tensors and χ⁽²⁾ with their ground state (30 atoms, 32 k-points, further k-points of its own for the field's response): 7.5 min on 16 vCPUs (Intel Xeon).", "Together these used 2.8 vCPU-hours."]}}